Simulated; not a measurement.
{"material": "amorphous Hf₀.₉In₀.₁O₁.₉₅ on GaN", "family": "amorphous insulators on GaN and silicon carbide", "design": {"channel": "GaN", "host": "Hf", "guest": "In", "share": 0.1, "nitrogen": 0}, "what": "one periodic stack of amorphous Hf₀.₉In₀.₁O₁.₉₅ and GaN(0001), with two interfaces", "formula": "Ga120Hf32In4H18N120O79", "method": "Quenched from the melt with the learned potential PET-MAD, and partly relaxed in r²SCAN with the channel's inner planes held. The barriers use this stack's line-up, HSE06 edges for the channel, and dielectric-dependent PBE0 edges for the vibrating glass. The channel is two mirrored halves, whose backs are capped with hydrogen and face each other across a gap.", "check_against_measurements": {"summary": "Barriers for holes were compared with 18 photoemission values from three groups, mostly of simple oxides on GaN. A change of insulator within one group's values was 0.63 eV off, against 1.03 eV for predicting no change, but among the metal oxides alone it was hardly better than predicting no change. Barriers for electrons failed the same check (1.6 eV off, no better than no change), and oxynitrides, the interface's own dipole and the other properties are unchecked.", "properties": {"barrier for holes": {"bar": "missed, with an error in a change of 0.63 eV, where 0.5 was allowed and predicting no change gives 1.03", "least_change_taken_as_resolved": "0.65 eV"}}, "failed": {"barrier for electrons": "an error in a change of 1.63 eV, against a bar of 0.50 and 1.60 for predicting no change"}}, "known_limit": "Against 12 measured cases on GaN and SiC, ten of this method's conduction edges were within about 0.8 eV, as often high as low. MgO's was about 3 eV too low, and that of an oxide of Al and Ti 1.5 eV too high. So a change in the barrier for electrons between insulators was no better than predicting none.", "caveats": ["By our own rule, a cell is partly crystallised if its cations' strongest Bragg peak is over half a perfect crystal's. Glassy ones have 0.15 to 0.4 of it, and some lie between.", "The hybrid's gaps of these glasses can miss those of real films by about 2 eV either way. Silica's is 9.9 eV against a measured 8.9 (Afanas'ev and Stesmans, 2000), and MgO's barriers on GaN are 2.3 eV for holes and 0.1 for electrons, against a measured 1.2 and 2.8 (Supardan and colleagues, 2019)."], "against_photoemission": "This very pair wasn't compared. In the check's HfO₂ on GaN, the barrier for holes is 0.31 eV above the median of 2 series of measurements (whose values span 1.3 eV). This design may miss by another amount.", "quench_ps": 13.8, "partly_crystallised": false, "strongest_bragg_peak_of_the_cations": 0.336, "barriers_ev": {"electrons": 1.455, "holes": 1.093}, "r2scan_gap_at_one_k_point_ev": 2.362, "largest_force_left_ev_angstrom": 0.068, "structure_from_learned_potential": {"lattice_angstrom": [[9.567, 5.524, 0.0], [-9.567, 5.524, 0.0], [0.0, 0.0, 45.426]], "sites_fractional": [["Ga", 0.9993, 0.5044, 0.619], ["Ga", 0.1644, 0.8379, 0.6171], ["Ga", 0.9996, 0.0077, 0.6179], ["Ga", 0.1634, 0.3398, 0.6178], ["Ga", 0.3338, 0.674, 0.6163], ["Ga", 0.3331, 0.1724, 0.6162], ["Ga", 0.4981, 0.505, 0.6177], ["Ga", 0.6667, 0.8396, 0.6172], ["Ga", 0.4972, 0.0027, 0.6183], ["Ga", 0.6608, 0.3366, 0.6188], ["Ga", 0.8305, 0.6734, 0.6182], ["Ga", 0.8293, 0.1714, 0.6171], ["N", 0.164, 0.6709, 0.6034], ["N", 0.3321, 0.0037, 0.6036], ["N", 0.1657, 0.1735, 0.6038], ["N", 0.3314, 0.5046, 0.6036], ["N", 0.5007, 0.8396, 0.6033], ["N", 0.4989, 0.3382, 0.6029], ["N", 0.6645, 0.6705, 0.6035], ["N", 0.8347, 0.0079, 0.6033], ["N", 0.6623, 0.1707, 0.6039], ["N", 0.8304, 0.5034, 0.6055], ["N", 0.9979, 0.8395, 0.6035], ["N", 0.9958, 0.338, 0.6035], ["Ga", 0.1659, 0.6669, 0.5605], ["Ga", 0.3334, 0.0002, 0.5606], ["Ga", 0.1662, 0.1675, 0.5606], ["Ga", 0.3332, 0.5002, 0.5606], ["Ga", 0.5004, 0.8344, 0.5604], ["Ga", 0.5003, 0.334, 0.5603], ["Ga", 0.6664, 0.6669, 0.5607], ["Ga", 0.8339, 0.0012, 0.5605], ["Ga", 0.666, 0.1672, 0.5608], ["Ga", 0.833, 0.5003, 0.5614], ["Ga", 0.9996, 0.8341, 0.5606], ["Ga", 0.9995, 0.3341, 0.5607], ["N", 0.0, 0.5, 0.5464], ["N", 0.1667, 0.8333, 0.5464], ["N", 0.0, 0.0, 0.5464], ["N", 0.1667, 0.3333, 0.5464], ["N", 0.3333, 0.6667, 0.5464], ["N", 0.3333, 0.1667, 0.5464], ["N", 0.5, 0.5, 0.5464], ["N", 0.6667, 0.8333, 0.5464], ["N", 0.5, 0.0, 0.5464], ["N", 0.6667, 0.3333, 0.5464], ["N", 0.8333, 0.6667, 0.5464], ["N", 0.8333, 0.1667, 0.5464], ["Ga", 0.0, 0.5, 0.5033], ["Ga", 0.1667, 0.8333, 0.5033], ["Ga", 0.0, 0.0, 0.5033], ["Ga", 0.1667, 0.3333, 0.5033], ["Ga", 0.3333, 0.6667, 0.5033], ["Ga", 0.3333, 0.1667, 0.5033], ["Ga", 0.5, 0.5, 0.5033], ["Ga", 0.6667, 0.8333, 0.5033], ["Ga", 0.5, 0.0, 0.5033], ["Ga", 0.6667, 0.3333, 0.5033], ["Ga", 0.8333, 0.6667, 0.5033], ["Ga", 0.8333, 0.1667, 0.5033], ["N", 0.1667, 0.6667, 0.4892], ["N", 0.3333, 1.0, 0.4892], ["N", 0.1667, 0.1667, 0.4892], ["N", 0.3333, 0.5, 0.4892], ["N", 0.5, 0.8333, 0.4892], ["N", 0.5, 0.3333, 0.4892], ["N", 0.6667, 0.6667, 0.4892], ["N", 0.8333, 1.0, 0.4892], ["N", 0.6667, 0.1667, 0.4892], ["N", 0.8333, 0.5, 0.4892], ["N", 0.0, 0.8333, 0.4892], ["N", 1.0, 0.3333, 0.4892], ["Ga", 0.1667, 0.6667, 0.4461], ["Ga", 0.3333, 1.0, 0.4461], ["Ga", 0.1667, 0.1667, 0.4461], ["Ga", 0.3333, 0.5, 0.4461], ["Ga", 0.5, 0.8333, 0.4461], ["Ga", 0.5, 0.3333, 0.4461], ["Ga", 0.6667, 0.6667, 0.4461], ["Ga", 0.8333, 1.0, 0.4461], ["Ga", 0.6667, 0.1667, 0.4461], ["Ga", 0.8333, 0.5, 0.4461], ["Ga", 0.0, 0.8333, 0.4461], ["Ga", 1.0, 0.3333, 0.4461], ["N", 0.0, 0.5, 0.432], ["N", 0.1667, 0.8333, 0.432], ["N", 0.0, 0.0, 0.432], ["N", 0.1667, 0.3333, 0.432], ["N", 0.3333, 0.6667, 0.432], ["N", 0.3333, 0.1667, 0.432], ["N", 0.5, 0.5, 0.432], ["N", 0.6667, 0.8333, 0.432], ["N", 0.5, 0.0, 0.432], ["N", 0.6667, 0.3333, 0.432], ["N", 0.8333, 0.6667, 0.432], ["N", 0.8333, 0.1667, 0.432], ["Ga", 0.0, 0.5, 0.389], ["Ga", 0.1667, 0.8333, 0.389], ["Ga", 0.0, 0.0, 0.389], ["Ga", 0.1667, 0.3333, 0.389], ["Ga", 0.3333, 0.6667, 0.389], ["Ga", 0.3333, 0.1667, 0.389], ["Ga", 0.5, 0.5, 0.389], ["Ga", 0.6667, 0.8333, 0.389], ["Ga", 0.5, 0.0, 0.389], ["Ga", 0.6667, 0.3333, 0.389], ["Ga", 0.8333, 0.6667, 0.389], ["Ga", 0.8333, 0.1667, 0.389], ["N", 0.1667, 0.6667, 0.3749], ["N", 0.3333, 1.0, 0.3749], ["N", 0.1667, 0.1667, 0.3749], ["N", 0.3333, 0.5, 0.3749], ["N", 0.5, 0.8333, 0.3749], ["N", 0.5, 0.3333, 0.3749], ["N", 0.6667, 0.6667, 0.3749], ["N", 0.8333, 1.0, 0.3749], ["N", 0.6667, 0.1667, 0.3749], ["N", 0.8333, 0.5, 0.3749], ["N", 0.0, 0.8333, 0.3749], ["N", 1.0, 0.3333, 0.3749], ["H", 0.3333, 1.0, 0.3524], ["H", 0.1667, 0.1667, 0.3524], ["H", 0.3333, 0.5, 0.3524], ["H", 0.5, 0.8333, 0.3524], ["H", 0.6667, 0.6667, 0.3524], ["H", 0.6667, 0.1667, 0.3524], ["H", 0.8333, 0.5, 0.3524], ["H", 0.0, 0.8333, 0.3524], ["H", 1.0, 0.3333, 0.3524], ["Ga", 0.9969, 0.4982, 0.0009], ["Ga", 0.1645, 0.8325, 0.9999], ["Ga", 0.9974, 0.9959, 0.9996], ["Ga", 0.1633, 0.3279, 0.0008], ["Ga", 0.3335, 0.6623, 0.9979], ["Ga", 0.3428, 0.1652, 0.0029], ["Ga", 0.5053, 0.5023, 0.0002], ["Ga", 0.6647, 0.8323, 0.9977], ["Ga", 0.5, 0.0026, 0.9972], ["Ga", 0.6558, 0.3252, 0.005], ["Ga", 0.8352, 0.6683, 0.0012], ["Ga", 0.8328, 0.1713, 0.9982], ["N", 0.167, 0.6648, 0.013], ["N", 0.3312, 0.9907, 0.0154], ["N", 0.17, 0.1633, 0.0132], ["N", 0.3328, 0.4964, 0.0131], ["N", 0.498, 0.8322, 0.0123], ["N", 0.4999, 0.3386, 0.0169], ["N", 0.6691, 0.6697, 0.0143], ["N", 0.8305, 0.0022, 0.0125], ["N", 0.6643, 0.1631, 0.0142], ["N", 0.8275, 0.4953, 0.0139], ["N", 0.0005, 0.8331, 0.0151], ["N", 0.9994, 0.3326, 0.0144], ["Ga", 0.168, 0.6672, 0.0566], ["Ga", 0.3334, 0.9976, 0.0575], ["Ga", 0.1668, 0.166, 0.0569], ["Ga", 0.3335, 0.5001, 0.0566], ["Ga", 0.4998, 0.8332, 0.0558], ["Ga", 0.4996, 0.3346, 0.0589], ["Ga", 0.6669, 0.6676, 0.0571], ["Ga", 0.8323, 1.0, 0.0561], ["Ga", 0.6661, 0.1644, 0.0574], ["Ga", 0.8333, 0.5003, 0.0577], ["Ga", 0.0009, 0.834, 0.0575], ["Ga", 0.9996, 0.3329, 0.0572], ["N", 0.0, 0.5, 0.0713], ["N", 0.1667, 0.8333, 0.0713], ["N", 0.0, 0.0, 0.0713], ["N", 0.1667, 0.3333, 0.0713], ["N", 0.3333, 0.6667, 0.0713], ["N", 0.3333, 0.1667, 0.0713], ["N", 0.5, 0.5, 0.0713], ["N", 0.6667, 0.8333, 0.0713], ["N", 0.5, 0.0, 0.0713], ["N", 0.6667, 0.3333, 0.0713], ["N", 0.8333, 0.6667, 0.0713], ["N", 0.8333, 0.1667, 0.0713], ["Ga", 0.0, 0.5, 0.1143], ["Ga", 0.1667, 0.8333, 0.1143], ["Ga", 0.0, 0.0, 0.1143], ["Ga", 0.1667, 0.3333, 0.1143], ["Ga", 0.3333, 0.6667, 0.1143], ["Ga", 0.3333, 0.1667, 0.1143], ["Ga", 0.5, 0.5, 0.1143], ["Ga", 0.6667, 0.8333, 0.1143], ["Ga", 0.5, 0.0, 0.1143], ["Ga", 0.6667, 0.3333, 0.1143], ["Ga", 0.8333, 0.6667, 0.1143], ["Ga", 0.8333, 0.1667, 0.1143], ["N", 0.1667, 0.6667, 0.1284], ["N", 0.3333, 1.0, 0.1284], ["N", 0.1667, 0.1667, 0.1284], ["N", 0.3333, 0.5, 0.1284], ["N", 0.5, 0.8333, 0.1284], ["N", 0.5, 0.3333, 0.1284], ["N", 0.6667, 0.6667, 0.1284], ["N", 0.8333, 1.0, 0.1284], ["N", 0.6667, 0.1667, 0.1284], ["N", 0.8333, 0.5, 0.1284], ["N", 0.0, 0.8333, 0.1284], ["N", 1.0, 0.3333, 0.1284], ["Ga", 0.1667, 0.6667, 0.1715], ["Ga", 0.3333, 1.0, 0.1715], ["Ga", 0.1667, 0.1667, 0.1715], ["Ga", 0.3333, 0.5, 0.1715], ["Ga", 0.5, 0.8333, 0.1715], ["Ga", 0.5, 0.3333, 0.1715], ["Ga", 0.6667, 0.6667, 0.1715], ["Ga", 0.8333, 1.0, 0.1715], ["Ga", 0.6667, 0.1667, 0.1715], ["Ga", 0.8333, 0.5, 0.1715], ["Ga", 0.0, 0.8333, 0.1715], ["Ga", 1.0, 0.3333, 0.1715], ["N", 0.0, 0.5, 0.1856], ["N", 0.1667, 0.8333, 0.1856], ["N", 0.0, 0.0, 0.1856], ["N", 0.1667, 0.3333, 0.1856], ["N", 0.3333, 0.6667, 0.1856], ["N", 0.3333, 0.1667, 0.1856], ["N", 0.5, 0.5, 0.1856], ["N", 0.6667, 0.8333, 0.1856], ["N", 0.5, 0.0, 0.1856], ["N", 0.6667, 0.3333, 0.1856], ["N", 0.8333, 0.6667, 0.1856], ["N", 0.8333, 0.1667, 0.1856], ["Ga", 0.0, 0.5, 0.2287], ["Ga", 0.1667, 0.8333, 0.2287], ["Ga", 0.0, 0.0, 0.2287], ["Ga", 0.1667, 0.3333, 0.2287], ["Ga", 0.3333, 0.6667, 0.2287], ["Ga", 0.3333, 0.1667, 0.2287], ["Ga", 0.5, 0.5, 0.2287], ["Ga", 0.6667, 0.8333, 0.2287], ["Ga", 0.5, 0.0, 0.2287], ["Ga", 0.6667, 0.3333, 0.2287], ["Ga", 0.8333, 0.6667, 0.2287], ["Ga", 0.8333, 0.1667, 0.2287], ["N", 0.1667, 0.6667, 0.2428], ["N", 0.3333, 1.0, 0.2428], ["N", 0.1667, 0.1667, 0.2428], ["N", 0.3333, 0.5, 0.2428], ["N", 0.5, 0.8333, 0.2428], ["N", 0.5, 0.3333, 0.2428], ["N", 0.6667, 0.6667, 0.2428], ["N", 0.8333, 1.0, 0.2428], ["N", 0.6667, 0.1667, 0.2428], ["N", 0.8333, 0.5, 0.2428], ["N", 0.0, 0.8333, 0.2428], ["N", 1.0, 0.3333, 0.2428], ["H", 0.3333, 1.0, 0.2652], ["H", 0.1667, 0.1667, 0.2652], ["H", 0.3333, 0.5, 0.2652], ["H", 0.5, 0.8333, 0.2652], ["H", 0.6667, 0.6667, 0.2652], ["H", 0.6667, 0.1667, 0.2652], ["H", 0.8333, 0.5, 0.2652], ["H", 0.0, 0.8333, 0.2652], ["H", 1.0, 0.3333, 0.2652], ["O", 0.059, 0.7678, 0.8906], ["O", 0.1367, 0.3752, 0.7135], ["In", 0.3811, 0.8459, 0.6908], ["O", 0.1889, 0.2555, 0.8206], ["O", 0.3399, 0.4734, 0.856], ["Hf", 0.9802, 0.2187, 0.8062], ["O", 0.158, 0.6793, 0.7038], ["O", 0.4593, 0.4495, 0.7195], ["O", 0.6806, 0.6081, 0.8506], ["O", 0.8707, 0.5982, 0.8156], ["Hf", 0.4686, 0.3393, 0.6833], ["O", 0.8153, 0.8344, 0.9002], ["Hf", 0.7187, 0.9711, 0.7374], ["O", 0.6875, 0.7789, 0.7171], ["O", 0.5256, 0.9867, 0.9555], ["O", 0.4464, 0.0383, 0.7721], ["O", 0.1666, 0.8497, 0.9585], ["O", 0.1596, 0.8511, 0.6579], ["Hf", 0.4981, 0.1427, 0.8669], ["O", 0.0661, 0.2184, 0.7674], ["O", 0.3337, 0.6856, 0.6566], ["O", 0.648, 0.8007, 0.9573], ["O", 0.8143, 0.2545, 0.7155], ["O", 0.3619, 0.949, 0.8596], ["O", 0.7711, 0.0771, 0.7767], ["Hf", 0.3277, 0.4949, 0.8108], ["O", 0.9676, 0.484, 0.7657], ["Hf", 0.8091, 0.4049, 0.7407], ["O", 0.1155, 0.5813, 0.9122], ["O", 0.6555, 0.9533, 0.9087], ["Hf", 0.4758, 0.8062, 0.9278], ["O", 0.142, 0.3185, 0.9595], ["Hf", 0.5019, 0.6339, 0.7358], ["O", 0.3447, 0.4999, 0.7654], ["O", 0.3285, 0.1741, 0.6574], ["O", 0.8473, 0.6995, 0.6588], ["O", 0.3962, 0.7135, 0.8871], ["O", 0.4518, 0.1656, 0.9716], ["Hf", 0.6651, 0.4508, 0.8184], ["O", 0.1427, 0.358, 0.6577], ["O", 0.6969, 0.8577, 0.6563], ["O", 0.8166, 0.5899, 0.9106], ["In", 0.6471, 0.1648, 0.793], ["O", 0.6097, 0.8051, 0.7672], ["Hf", 0.9891, 0.672, 0.6859], ["In", 0.3559, 0.4678, 0.9369], ["O", 0.3235, 0.2133, 0.7673], ["O", 0.3474, 0.6438, 0.9566], ["O", 0.9062, 0.1538, 0.9141], ["O", 0.8521, 0.3475, 0.9073], ["Hf", 0.077, 0.1315, 0.9292], ["O", 0.5337, 0.2227, 0.8234], ["O", 0.6744, 0.3582, 0.7754], ["Hf", 0.398, 0.1224, 0.7397], ["Hf", 0.8656, 0.6229, 0.868], ["Hf", 0.0158, 0.6818, 0.933], ["O", 0.0042, 0.2613, 0.8563], ["O", 0.3324, 0.864, 0.9159], ["In", 0.9785, 0.2176, 0.6864], ["O", 0.2597, 0.1404, 0.9277], ["O", 0.3071, 0.9739, 0.7096], ["O", 0.0511, 0.0756, 0.8847], ["Hf", 0.6552, 0.1692, 0.684], ["O", 0.6924, 0.1444, 0.8714], ["O", 0.814, 0.1836, 0.6582], ["O", 0.5801, 0.9925, 0.714], ["O", 0.5324, 0.611, 0.9094], ["O", 0.1241, 0.4454, 0.8084], ["O", 0.0053, 0.8539, 0.7035], ["O", 0.827, 0.2295, 0.96], ["O", 0.3812, 0.6679, 0.7116], ["Hf", 0.0189, 0.3877, 0.9309], ["O", 0.2318, 0.9976, 0.8134], ["Hf", 0.1943, 0.2664, 0.8669], ["O", 0.9846, 0.9977, 0.9599], ["O", 0.4737, 0.424, 0.809], ["Hf", 0.833, 0.0018, 0.8783], ["Hf", 0.2333, 0.3132, 0.743], ["O", 0.2309, 0.7084, 0.8343], ["Hf", 0.3543, 0.036, 0.938], ["O", 0.7209, 0.4043, 0.8584], ["Hf", 0.325, 0.889, 0.8099], ["Hf", 0.336, 0.1991, 0.8123], ["Hf", 0.7052, 0.1434, 0.9228], ["Hf", 0.7177, 0.6944, 0.9322], ["O", 0.8379, 0.5493, 0.713], ["O", 0.6283, 0.3149, 0.6603], ["O", 0.9958, 0.545, 0.8577], ["Hf", 0.661, 0.8875, 0.8107], ["O", 0.018, 0.5271, 0.66], ["O", 0.4868, 0.6846, 0.8195], ["O", 0.4929, 0.4862, 0.6576], ["O", 0.8643, 0.0255, 0.827], ["O", 0.1874, 0.3533, 0.9074], ["O", 0.9983, 0.518, 0.9604], ["Hf", 0.0486, 0.583, 0.8039], ["Hf", 0.5262, 0.6525, 0.8648], ["O", 0.8405, 0.2894, 0.8163], ["O", 0.6612, 0.8535, 0.8555], ["Hf", 0.1742, 0.0109, 0.6831], ["O", 0.8609, 0.6881, 0.961], ["O", 0.2671, 0.1883, 0.7113], ["Hf", 0.8665, 0.3324, 0.8611], ["O", 0.5282, 0.4978, 0.9601], ["O", 0.5021, 0.0081, 0.6595], ["O", 0.5256, 0.1572, 0.9113], ["O", 0.5436, 0.9681, 0.8158], ["O", 0.0102, 0.0235, 0.66], ["Hf", 0.227, 0.7387, 0.878], ["O", 0.8821, 0.0335, 0.71], ["Hf", 0.1951, 0.5389, 0.6839], ["O", 0.5614, 0.2511, 0.7146], ["O", 0.3497, 0.214, 0.8605], ["O", 0.1849, 0.7505, 0.7829], ["Hf", 0.8274, 0.8519, 0.6833]]}, "structure_after_r2scan": {"lattice_angstrom": [[9.567, 5.524, 0.0], [-9.567, 5.524, 0.0], [0.0, 0.0, 45.426]], "sites_fractional": [["Ga", 0.002, 0.5019, 0.619], ["Ga", 0.1666, 0.8353, 0.617], ["Ga", 0.0019, 0.0055, 0.6181], ["Ga", 0.166, 0.3377, 0.6173], ["Ga", 0.3357, 0.6713, 0.6163], ["Ga", 0.335, 0.1696, 0.6162], ["Ga", 0.4999, 0.5018, 0.6177], ["Ga", 0.6692, 0.8369, 0.6174], ["Ga", 0.4994, 0.0003, 0.6184], ["Ga", 0.6632, 0.3335, 0.6188], ["Ga", 0.8327, 0.6702, 0.6183], ["Ga", 0.8322, 0.1693, 0.617], ["N", 0.166, 0.6686, 0.6033], ["N", 0.3344, 0.0015, 0.6035], ["N", 0.1678, 0.171, 0.6037], ["N", 0.334, 0.5027, 0.6034], ["N", 0.503, 0.8374, 0.6034], ["N", 0.501, 0.3353, 0.603], ["N", 0.6666, 0.6678, 0.6036], ["N", 0.8369, 0.0056, 0.6033], ["N", 0.6647, 0.1683, 0.6039], ["N", 0.8328, 0.501, 0.6055], ["N", 0.9998, 0.8375, 0.6037], ["N", 0.9982, 0.3361, 0.6033], ["Ga", 0.1662, 0.6666, 0.5606], ["Ga", 0.3338, 0.0, 0.5606], ["Ga", 0.1665, 0.1672, 0.5606], ["Ga", 0.3336, 0.5002, 0.5606], ["Ga", 0.5007, 0.8343, 0.5605], ["Ga", 0.5006, 0.3338, 0.5604], ["Ga", 0.6667, 0.6666, 0.5608], ["Ga", 0.8342, 0.0009, 0.5606], ["Ga", 0.6661, 0.1669, 0.5609], ["Ga", 0.8333, 0.5, 0.5615], ["Ga", 0.9998, 0.834, 0.5607], ["Ga", 0.9997, 0.334, 0.5606], ["N", 0.0, 0.5, 0.5464], ["N", 0.1667, 0.8333, 0.5464], ["N", 0.0, 0.0, 0.5464], ["N", 0.1667, 0.3333, 0.5464], ["N", 0.3333, 0.6667, 0.5464], ["N", 0.3333, 0.1667, 0.5464], ["N", 0.5, 0.5, 0.5464], ["N", 0.6667, 0.8333, 0.5464], ["N", 0.5, 0.0, 0.5464], ["N", 0.6667, 0.3333, 0.5464], ["N", 0.8333, 0.6667, 0.5464], ["N", 0.8333, 0.1667, 0.5464], ["Ga", 0.0, 0.5, 0.5033], ["Ga", 0.1667, 0.8333, 0.5033], ["Ga", 0.0, 0.0, 0.5033], ["Ga", 0.1667, 0.3333, 0.5033], ["Ga", 0.3333, 0.6667, 0.5033], ["Ga", 0.3333, 0.1667, 0.5033], ["Ga", 0.5, 0.5, 0.5033], ["Ga", 0.6667, 0.8333, 0.5033], ["Ga", 0.5, 0.0, 0.5033], ["Ga", 0.6667, 0.3333, 0.5033], ["Ga", 0.8333, 0.6667, 0.5033], ["Ga", 0.8333, 0.1667, 0.5033], ["N", 0.1667, 0.6667, 0.4892], ["N", 0.3333, 1.0, 0.4892], ["N", 0.1667, 0.1667, 0.4892], ["N", 0.3333, 0.5, 0.4892], ["N", 0.5, 0.8333, 0.4892], ["N", 0.5, 0.3333, 0.4892], ["N", 0.6667, 0.6667, 0.4892], ["N", 0.8333, 1.0, 0.4892], ["N", 0.6667, 0.1667, 0.4892], ["N", 0.8333, 0.5, 0.4892], ["N", 0.0, 0.8333, 0.4892], ["N", 1.0, 0.3333, 0.4892], ["Ga", 0.1667, 0.6667, 0.4461], ["Ga", 0.3333, 1.0, 0.4461], ["Ga", 0.1667, 0.1667, 0.4461], ["Ga", 0.3333, 0.5, 0.4461], ["Ga", 0.5, 0.8333, 0.4461], ["Ga", 0.5, 0.3333, 0.4461], ["Ga", 0.6667, 0.6667, 0.4461], ["Ga", 0.8333, 1.0, 0.4461], ["Ga", 0.6667, 0.1667, 0.4461], ["Ga", 0.8333, 0.5, 0.4461], ["Ga", 0.0, 0.8333, 0.4461], ["Ga", 1.0, 0.3333, 0.4461], ["N", 0.0, 0.5, 0.432], ["N", 0.1667, 0.8333, 0.432], ["N", 0.0, 0.0, 0.432], ["N", 0.1667, 0.3333, 0.432], ["N", 0.3333, 0.6667, 0.432], ["N", 0.3333, 0.1667, 0.432], ["N", 0.5, 0.5, 0.432], ["N", 0.6667, 0.8333, 0.432], ["N", 0.5, 0.0, 0.432], ["N", 0.6667, 0.3333, 0.432], ["N", 0.8333, 0.6667, 0.432], ["N", 0.8333, 0.1667, 0.432], ["Ga", 0.0, 0.5, 0.389], ["Ga", 0.1667, 0.8333, 0.389], ["Ga", 0.0, 0.0, 0.389], ["Ga", 0.1667, 0.3333, 0.389], ["Ga", 0.3333, 0.6667, 0.389], ["Ga", 0.3333, 0.1667, 0.389], ["Ga", 0.5, 0.5, 0.389], ["Ga", 0.6667, 0.8333, 0.389], ["Ga", 0.5, 0.0, 0.389], ["Ga", 0.6667, 0.3333, 0.389], ["Ga", 0.8333, 0.6667, 0.389], ["Ga", 0.8333, 0.1667, 0.389], ["N", 0.1667, 0.6667, 0.3749], ["N", 0.3333, 1.0, 0.3749], ["N", 0.1667, 0.1667, 0.3749], ["N", 0.3333, 0.5, 0.3749], ["N", 0.5, 0.8333, 0.3749], ["N", 0.5, 0.3333, 0.3749], ["N", 0.6667, 0.6667, 0.3749], ["N", 0.8333, 1.0, 0.3749], ["N", 0.6667, 0.1667, 0.3749], ["N", 0.8333, 0.5, 0.3749], ["N", 0.0, 0.8333, 0.3749], ["N", 1.0, 0.3333, 0.3749], ["H", 0.3333, 1.0, 0.3524], ["H", 0.1667, 0.1667, 0.3524], ["H", 0.3333, 0.5, 0.3524], ["H", 0.5, 0.8333, 0.3524], ["H", 0.6667, 0.6667, 0.3524], ["H", 0.6667, 0.1667, 0.3524], ["H", 0.8333, 0.5, 0.3524], ["H", 0.0, 0.8333, 0.3524], ["H", 1.0, 0.3333, 0.3524], ["Ga", 0.9976, 0.4967, 0.0007], ["Ga", 0.1652, 0.8311, 0.9997], ["Ga", 0.9981, 0.9946, 0.9997], ["Ga", 0.1641, 0.3265, 0.0008], ["Ga", 0.3346, 0.66, 0.9977], ["Ga", 0.3447, 0.1641, 0.0025], ["Ga", 0.5062, 0.5006, 0.0006], ["Ga", 0.6658, 0.8297, 0.9972], ["Ga", 0.5012, 0.0007, 0.9975], ["Ga", 0.6548, 0.3227, 0.0037], ["Ga", 0.8364, 0.6664, 0.0008], ["Ga", 0.8331, 0.1703, 0.9985], ["N", 0.1681, 0.6636, 0.0129], ["N", 0.3317, 0.9895, 0.0153], ["N", 0.1712, 0.162, 0.0132], ["N", 0.3335, 0.495, 0.0133], ["N", 0.4992, 0.8298, 0.0123], ["N", 0.5003, 0.3362, 0.017], ["N", 0.6709, 0.6685, 0.0142], ["N", 0.831, 0.0007, 0.0124], ["N", 0.6648, 0.1622, 0.0143], ["N", 0.8276, 0.4929, 0.0135], ["N", 0.0012, 0.8314, 0.015], ["N", 0.0003, 0.3318, 0.0144], ["Ga", 0.1681, 0.6672, 0.0564], ["Ga", 0.3332, 0.9975, 0.0574], ["Ga", 0.1672, 0.1658, 0.0568], ["Ga", 0.3334, 0.4999, 0.0566], ["Ga", 0.4999, 0.8329, 0.0557], ["Ga", 0.4999, 0.3344, 0.0588], ["Ga", 0.6674, 0.6677, 0.0569], ["Ga", 0.8321, 0.9997, 0.056], ["Ga", 0.6661, 0.1647, 0.0574], ["Ga", 0.8328, 0.4996, 0.0572], ["Ga", 0.0008, 0.8336, 0.0573], ["Ga", 0.9997, 0.3329, 0.0572], ["N", 0.0, 0.5, 0.0713], ["N", 0.1667, 0.8333, 0.0713], ["N", 0.0, 0.0, 0.0713], ["N", 0.1667, 0.3333, 0.0713], ["N", 0.3333, 0.6667, 0.0713], ["N", 0.3333, 0.1667, 0.0713], ["N", 0.5, 0.5, 0.0713], ["N", 0.6667, 0.8333, 0.0713], ["N", 0.5, 0.0, 0.0713], ["N", 0.6667, 0.3333, 0.0713], ["N", 0.8333, 0.6667, 0.0713], ["N", 0.8333, 0.1667, 0.0713], ["Ga", 0.0, 0.5, 0.1143], ["Ga", 0.1667, 0.8333, 0.1143], ["Ga", 0.0, 0.0, 0.1143], ["Ga", 0.1667, 0.3333, 0.1143], ["Ga", 0.3333, 0.6667, 0.1143], ["Ga", 0.3333, 0.1667, 0.1143], ["Ga", 0.5, 0.5, 0.1143], ["Ga", 0.6667, 0.8333, 0.1143], ["Ga", 0.5, 0.0, 0.1143], ["Ga", 0.6667, 0.3333, 0.1143], ["Ga", 0.8333, 0.6667, 0.1143], ["Ga", 0.8333, 0.1667, 0.1143], ["N", 0.1667, 0.6667, 0.1284], ["N", 0.3333, 1.0, 0.1284], ["N", 0.1667, 0.1667, 0.1284], ["N", 0.3333, 0.5, 0.1284], ["N", 0.5, 0.8333, 0.1284], ["N", 0.5, 0.3333, 0.1284], ["N", 0.6667, 0.6667, 0.1284], ["N", 0.8333, 1.0, 0.1284], ["N", 0.6667, 0.1667, 0.1284], ["N", 0.8333, 0.5, 0.1284], ["N", 0.0, 0.8333, 0.1284], ["N", 1.0, 0.3333, 0.1284], ["Ga", 0.1667, 0.6667, 0.1715], ["Ga", 0.3333, 1.0, 0.1715], ["Ga", 0.1667, 0.1667, 0.1715], ["Ga", 0.3333, 0.5, 0.1715], ["Ga", 0.5, 0.8333, 0.1715], ["Ga", 0.5, 0.3333, 0.1715], ["Ga", 0.6667, 0.6667, 0.1715], ["Ga", 0.8333, 1.0, 0.1715], ["Ga", 0.6667, 0.1667, 0.1715], ["Ga", 0.8333, 0.5, 0.1715], ["Ga", 0.0, 0.8333, 0.1715], ["Ga", 1.0, 0.3333, 0.1715], ["N", 0.0, 0.5, 0.1856], ["N", 0.1667, 0.8333, 0.1856], ["N", 0.0, 0.0, 0.1856], ["N", 0.1667, 0.3333, 0.1856], ["N", 0.3333, 0.6667, 0.1856], ["N", 0.3333, 0.1667, 0.1856], ["N", 0.5, 0.5, 0.1856], ["N", 0.6667, 0.8333, 0.1856], ["N", 0.5, 0.0, 0.1856], ["N", 0.6667, 0.3333, 0.1856], ["N", 0.8333, 0.6667, 0.1856], ["N", 0.8333, 0.1667, 0.1856], ["Ga", 0.0, 0.5, 0.2287], ["Ga", 0.1667, 0.8333, 0.2287], ["Ga", 0.0, 0.0, 0.2287], ["Ga", 0.1667, 0.3333, 0.2287], ["Ga", 0.3333, 0.6667, 0.2287], ["Ga", 0.3333, 0.1667, 0.2287], ["Ga", 0.5, 0.5, 0.2287], ["Ga", 0.6667, 0.8333, 0.2287], ["Ga", 0.5, 0.0, 0.2287], ["Ga", 0.6667, 0.3333, 0.2287], ["Ga", 0.8333, 0.6667, 0.2287], ["Ga", 0.8333, 0.1667, 0.2287], ["N", 0.1667, 0.6667, 0.2428], ["N", 0.3333, 1.0, 0.2428], ["N", 0.1667, 0.1667, 0.2428], ["N", 0.3333, 0.5, 0.2428], ["N", 0.5, 0.8333, 0.2428], ["N", 0.5, 0.3333, 0.2428], ["N", 0.6667, 0.6667, 0.2428], ["N", 0.8333, 1.0, 0.2428], ["N", 0.6667, 0.1667, 0.2428], ["N", 0.8333, 0.5, 0.2428], ["N", 0.0, 0.8333, 0.2428], ["N", 1.0, 0.3333, 0.2428], ["H", 0.3333, 1.0, 0.2652], ["H", 0.1667, 0.1667, 0.2652], ["H", 0.3333, 0.5, 0.2652], ["H", 0.5, 0.8333, 0.2652], ["H", 0.6667, 0.6667, 0.2652], ["H", 0.6667, 0.1667, 0.2652], ["H", 0.8333, 0.5, 0.2652], ["H", 0.0, 0.8333, 0.2652], ["H", 1.0, 0.3333, 0.2652], ["O", 0.0664, 0.7593, 0.8896], ["O", 0.1453, 0.3641, 0.7131], ["In", 0.3891, 0.8376, 0.6911], ["O", 0.1929, 0.2417, 0.8211], ["O", 0.3471, 0.4627, 0.8561], ["Hf", 0.9867, 0.2077, 0.8063], ["O", 0.1652, 0.6729, 0.7039], ["O", 0.471, 0.4418, 0.7196], ["O", 0.6886, 0.6003, 0.85], ["O", 0.8765, 0.5872, 0.8153], ["Hf", 0.4754, 0.3314, 0.6831], ["O", 0.819, 0.8299, 0.9005], ["Hf", 0.7262, 0.9605, 0.7376], ["O", 0.6932, 0.7696, 0.7168], ["O", 0.5258, 0.9799, 0.956], ["O", 0.4544, 0.027, 0.7712], ["O", 0.1722, 0.8461, 0.9583], ["O", 0.1656, 0.8458, 0.6577], ["Hf", 0.504, 0.1315, 0.8665], ["O", 0.0747, 0.2077, 0.7677], ["O", 0.337, 0.678, 0.6565], ["O", 0.6507, 0.7943, 0.9569], ["O", 0.8213, 0.2439, 0.7156], ["O", 0.3697, 0.9381, 0.8588], ["O", 0.7804, 0.0671, 0.7767], ["Hf", 0.3353, 0.4845, 0.811], ["O", 0.9728, 0.4695, 0.7661], ["Hf", 0.8156, 0.3932, 0.7409], ["O", 0.1211, 0.574, 0.9119], ["O", 0.6581, 0.9472, 0.9091], ["Hf", 0.4798, 0.8024, 0.9283], ["O", 0.142, 0.312, 0.9597], ["Hf", 0.5084, 0.6235, 0.736], ["O", 0.3512, 0.4897, 0.7655], ["O", 0.3322, 0.1673, 0.6572], ["O", 0.8527, 0.691, 0.6589], ["O", 0.403, 0.7028, 0.8881], ["O", 0.4577, 0.1637, 0.9718], ["Hf", 0.6706, 0.4389, 0.8182], ["O", 0.1488, 0.3529, 0.6573], ["O", 0.703, 0.8501, 0.6563], ["O", 0.8246, 0.5855, 0.91], ["In", 0.6539, 0.1532, 0.7928], ["O", 0.6179, 0.7935, 0.7672], ["Hf", 0.9956, 0.6641, 0.6863], ["In", 0.3625, 0.4616, 0.9364], ["O", 0.3316, 0.2042, 0.7674], ["O", 0.3526, 0.6376, 0.9567], ["O", 0.9097, 0.1469, 0.9146], ["O", 0.8581, 0.3411, 0.9069], ["Hf", 0.0793, 0.1249, 0.9296], ["O", 0.539, 0.2098, 0.8232], ["O", 0.6801, 0.3477, 0.7754], ["Hf", 0.4055, 0.114, 0.7396], ["Hf", 0.872, 0.6139, 0.8671], ["Hf", 0.0217, 0.6769, 0.9323], ["O", 0.0088, 0.2498, 0.8565], ["O", 0.3367, 0.8588, 0.9154], ["In", 0.9867, 0.2067, 0.6859], ["O", 0.2629, 0.1342, 0.9285], ["O", 0.3144, 0.9661, 0.7093], ["O", 0.0553, 0.0679, 0.8854], ["Hf", 0.6624, 0.1611, 0.6841], ["O", 0.7005, 0.1349, 0.8714], ["O", 0.821, 0.1778, 0.658], ["O", 0.5885, 0.9821, 0.7136], ["O", 0.5412, 0.5941, 0.9087], ["O", 0.1304, 0.4327, 0.8086], ["O", 0.0112, 0.8462, 0.7033], ["O", 0.8284, 0.226, 0.9601], ["O", 0.3881, 0.656, 0.7111], ["Hf", 0.024, 0.3828, 0.9311], ["O", 0.2383, 0.9843, 0.8124], ["Hf", 0.1999, 0.256, 0.8671], ["O", 0.9873, 0.9902, 0.9601], ["O", 0.4783, 0.411, 0.8092], ["Hf", 0.8369, 0.9975, 0.8779], ["Hf", 0.2404, 0.3032, 0.7434], ["O", 0.2403, 0.6968, 0.8341], ["Hf", 0.3598, 0.0313, 0.9382], ["O", 0.7269, 0.3941, 0.858], ["Hf", 0.3323, 0.8765, 0.8092], ["Hf", 0.3399, 0.1862, 0.8125], ["Hf", 0.7103, 0.1384, 0.9227], ["Hf", 0.7244, 0.689, 0.9319], ["O", 0.8465, 0.5392, 0.7134], ["O", 0.6336, 0.3073, 0.6602], ["O", 0.0028, 0.5353, 0.8567], ["Hf", 0.6683, 0.8751, 0.811], ["O", 0.023, 0.5212, 0.6599], ["O", 0.495, 0.6735, 0.8194], ["O", 0.4954, 0.4765, 0.6574], ["O", 0.8702, 0.0151, 0.8275], ["O", 0.1929, 0.3452, 0.9076], ["O", 0.0039, 0.5147, 0.9602], ["Hf", 0.0556, 0.5705, 0.8042], ["Hf", 0.5331, 0.6426, 0.8651], ["O", 0.8462, 0.2789, 0.8163], ["O", 0.6648, 0.8448, 0.8559], ["Hf", 0.1805, 0.0036, 0.6834], ["O", 0.8661, 0.6822, 0.9607], ["O", 0.2749, 0.1798, 0.7115], ["Hf", 0.8738, 0.3234, 0.8609], ["O", 0.5307, 0.4905, 0.9609], ["O", 0.5077, 0.002, 0.6595], ["O", 0.5292, 0.1491, 0.9108], ["O", 0.551, 0.956, 0.8152], ["O", 0.0156, 0.0198, 0.6602], ["Hf", 0.2351, 0.7297, 0.8777], ["O", 0.8893, 0.0241, 0.7102], ["Hf", 0.2013, 0.5308, 0.6842], ["O", 0.5694, 0.2419, 0.7146], ["O", 0.3534, 0.1996, 0.8604], ["O", 0.1924, 0.7362, 0.7825], ["Hf", 0.8327, 0.8431, 0.6834]]}, "definitions": "The barrier for holes is the channel's valence edge less the insulator's, and that for electrons is the insulator's conduction edge less the channel's. By our own rule, the glass's valence edge passes over one filled level for every 20 anions, which in oxides usually puts it 0.2 to 0.7 eV under the highest, and with nitrogen can put it further. Its conduction edge passes over up to as many empty levels that are spread over fewer than ten atoms.", "run_times": ["r²SCAN and HSE06 on the channel's crystal (4 atoms): 11 s on 16 vCPUs (Intel Xeon).", "melt, quench and vibrations of the glass with PET-MAD, 6 runs (106 atoms): 1,585 to 1,782 s each on 4 vCPUs (AMD EPYC, Intel Xeon).", "r²SCAN relaxation of the glass in the DFT code, 6 runs (106 atoms): 212 to 595 s each on 16 vCPUs (AMD EPYC).", "levels of the glass in the DFT code, once with HSE06 and twice with dielectric-dependent PBE0, 6 runs (106 atoms): 540 to 1,050 s each on 16 vCPUs (AMD EPYC).", "melt and quench of the insulator on the channel with PET-MAD, 10 runs (283 atoms): 709 to 3,453 s each on 16 vCPUs (AMD EPYC, Intel Xeon).", "r²SCAN relaxation of the stack in the DFT code, 10 runs (373 atoms): 553 to 808 s each on 16 vCPUs (AMD EPYC, Intel Xeon)."]}